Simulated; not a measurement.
{"formula": "Ba8PdAu2", "space_group": "C2/m", "property": "relaxed structure and formation energy", "method": {"name": "r²SCAN", "program": "dft", "known_error": "On alloys and other crystals with few anions or none in our tests, it missed measured formation enthalpies by 0.05 eV per atom and volumes by 1.5% on average. Its competing phases and elements may have used any of our builds. Put on one zero, their energies agreed within 0.13 meV per atom in nine of ten, but about one magnetic run in fifty ended in another state."}, "notes": ["A learned potential took the relaxation's first steps, and DFT finished it. No distortion of lower symmetry was looked for, except any that an order of spins or orbitals brings, so the crystal may be unstable against one.", "The values with spin–orbit coupling rest on a further run, with no atom moved. All the others leave it out.", "The hull is built from a list of measured and predicted phases of these elements, in the same method. Most of those were relaxed by a learned potential and then loosely by DFT, which in a few left the potential's cell as it was.", "In our tests the cohesive energies of 22 transition metals missed by 0.4 eV per atom on average, and a compound carries its elements' errors in proportion.", "The states at the Fermi level are averaged over about 0.1 eV.", "A label such as Ba1 counts that element's sites, in the structure's order.", "The formation energy is relative to bcc Ba, fcc Pd (ferromagnetic in r²SCAN, unlike the real metal; the moments lower that metal by about 10 meV per Pd atom) and fcc Au.", "Our list of phases has no other structure of this formula, so none was compared."], "values": {"formation_energy_eV_per_atom": -0.417, "energy_above_hull_meV_per_atom": 23, "cohesive_energy_eV_per_atom": 2.89, "band_gap_eV": 0.0, "states_at_fermi_level_per_eV_per_atom": 0.98, "unenhanced_sommerfeld_coefficient_mJ_per_K2_per_mol_of_atoms": 2.32, "density_g_per_cm3": 4.92, "volume_Å3_per_atom": 49.11, "magnetic_order": "none", "formation_energy_with_spin_orbit_eV_per_atom": -0.417, "band_gap_with_spin_orbit_eV": 0.0, "states_at_fermi_level_with_spin_orbit_per_eV_per_atom": 0.97, "dimensions_of_bonding": 3, "is_polar": false, "nearest_neighbours_Å": {"Ba–Pd": 3.14, "Ba–Au": 3.29}, "neighbours": {"Ba1": "1 Pd at 3.14 Å and 1 Au at 3.38 Å (Pd–Ba–Au 172°)", "Ba2": "2 Au at 3.29 and 3.57 Å (109° apart) and 1 Ba at 3.99 Å", "Ba3": "1 Pd at 3.17 Å and 2 Au at 3.37 and 3.43 Å", "Pd": "6 Ba (2 at 3.14 and 4 at 3.17 Å) [octahedron, angles 83 to 97°]", "Au": "7 Ba at 3.29 to 3.57 Å"}, "lowest_mixture_of_other_formulas": [{"formula": "Ba3Au", "space_group": "P6_322", "share_of_atoms": 0.727, "formation_energy_eV_per_atom": -0.436, "structure_is_from": "our own calculations"}, {"formula": "Ba2Pd", "space_group": "R3m", "share_of_atoms": 0.273, "formation_energy_eV_per_atom": -0.452, "structure_is_from": "OQMD"}], "energy_above_that_mixture_meV_per_atom": 23}, "structure": {"cell": {"a": 14.066, "b": 10.172, "c": 7.953, "beta": 108.28}, "sites": [["Ba", "4i", 0.1357, 0, 0.7523], ["Ba", "4i", 0.4259, 0, 0.2413], ["Ba", "8j", 0.1457, 0.2062, 0.2512], ["Pd", "2a", 0, 0, 0], ["Au", "4i", 0.3105, 0, 0.5422]], "relaxed_in": "r²SCAN", "before_relaxation": {"source": "a calculated one from the Alexandria database", "space_group": "C2/m", "cell": {"a": 14.228, "b": 10.232, "c": 7.927, "beta": 108.28}, "sites": [["Ba", "4i", 0.1337, 0, 0.7477], ["Ba", "4i", 0.423, 0, 0.2341], ["Ba", "8j", 0.1461, 0.2064, 0.2485], ["Pd", "2a", 0, 0, 0], ["Au", "4i", 0.3124, 0, 0.5442]]}}, "notes_on_the_results": {"notes": ["The relaxed crystal is itself among the listed phases, one from Alexandria.", "No moments survive from a start with parallel spins."]}, "run_times": {"relaxation_and_ground_state": ["The learned potential PET-MAD, first guess at the structure, which DFT may not use (11 atoms): 16 s on 4 vCPUs (AMD EPYC).", "r²SCAN single point, 2 runs (11 atoms): 22 s (75 k-points, light settings) and 64 s (24 k-points, spin-polarised) on 4 vCPUs (AMD EPYC).", "r²SCAN single point (11 atoms, 75 k-points, spin-polarised, light settings): 41 s on 16 vCPUs (AMD EPYC).", "r²SCAN relaxation, 2 runs (11 atoms): 19 s (175 k-points, 2 steps) and 23 s (75 k-points, 6 steps) on 16 vCPUs (AMD EPYC).", "r²SCAN single point with band energies (11 atoms, 105 k-points, bands at 162 k-points): 33 s on 16 vCPUs (AMD EPYC).", "r²SCAN single point with density of states (11 atoms, 36 k-points, 288-point k-mesh for the density of states): 19 s on 16 vCPUs (AMD EPYC).", "r²SCAN+SOC single point with density of states (11 atoms, 36 k-points, 288-point k-mesh for the density of states): 71 s on 16 vCPUs (AMD EPYC).", "Together these used 62 vCPU-minutes."]}}